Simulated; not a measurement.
{"formula": "MgAu3Zn3", "space_group": "R-3", "property": "orbital make-up of the electronic states", "method": {"name": "r²SCAN, with Löwdin's projections of the states", "program": "our DFT code", "known_error": "In our tests on 61 crystals, our DFT code and VASP agreed within 0.05 eV on a centre and 1 point on a share nine times in ten, but another choice of orbitals often changes a share by 10 to 60% of itself, and typically moves a centre by 0.1 eV, or by 0.3 for an early metal's d and 0.7 for a metal's p."}, "notes": ["Our DFT code projects the states on free atoms' orbitals, made orthogonal by Löwdin's method, and our own script averages over energy, so counts and shares are approximate.", "A shell's centre is the mean energy of the middle 80% of its filled states, over all its element's atoms, and its marks are the means around their 10% and 90% points. Its count includes its share of the bonds, so a formally empty shell has one too.", "In our tests against measurement (in arXiv:1505.05245 and arXiv:2007.11150), r²SCAN put the d states of Zn and Cd 1.6 to 3.2 eV too high.", "Energies are from the Fermi level, and states are counted down to −12 eV, or −17 for Zn 3d. A shell may have gaps between its marks, so its centre is a mean and needn't be a level. Weight in a distant band can pull a mark far out, and the centre too.", "Densities of states are of both spins, and are converged to about 5%, except beside narrow peaks and in dips. Those at the Fermi level are averaged over about 0.1 eV, so beside a steep edge they take in its tail.", "These states are calculated without spin–orbit coupling, which would split Au 5d."], "caution": "Some of these results are doubtful; see the notes after them.", "structure": {"cell": {"a": 6.819, "c": 17.959}, "sites": [["Mg", "6c", 0, 0, 0.1637], ["Au", "18f", 0.0083, 0.2588, 0.5637], ["Zn", "18f", 0.0221, 0.413, 0.3754]], "relaxed_in": "r²SCAN", "starting_structure": "a calculated one from the Alexandria database"}, "values": {"filled_shells": {"Au 5d": {"electrons_per_atom": 9.8, "centre_eV": -5.06, "lower_mark_eV": -6.8, "upper_mark_eV": -3.8}, "Zn 3d": {"electrons_per_atom": 10.0, "centre_eV": -7.62, "lower_mark_eV": -8.0, "upper_mark_eV": -6.7}}, "states_at_the_fermi_level_per_eV_per_atom": 0.25, "mean_states_per_eV_per_atom_in_ranges_from_the_fermi_level": {"−1.5 to 0 eV": 0.26, "−0.3 to 0 eV": 0.28, "0 to 0.3 eV": 0.25, "0 to 1.5 eV": 0.24}, "shares_at_the_fermi_level_percent": {"Au 5d": 7, "Zn 3d": 1, "the rest": 92}, "states_at_the_fermi_level_per_eV_per_atom_of_its_element": {"Au 5d": 0.042, "Zn 3d": 0.004}}, "ground_state": {"method": "r²SCAN", "program": "our DFT code", "energy_above_hull_meV_per_atom": 22, "magnetic_order": "none"}, "notes_on_the_results": {"notes": ["Within 1.5 eV of the Fermi level the density of states, per eV and atom and averaged over about 0.1 eV, is highest (0.31) at −0.80 eV. Within 1.5 eV of the Fermi level it is lowest (0.19) at +0.85 eV.", "The rest of the states lies in shells that aren't named, such as most elements' outer s, or in no orbital, as between the atoms. At the Fermi level it is so large that the named shells are a poor description. Most metals' empty p shells aren't projected on, so their neighbours' counts and shares take in part of that weight."]}, "run_times": {"this_property": ["Our DFT code, r²SCAN single point with density of states (14 atoms, 7×7×7 k-mesh, 12×12×12 k-mesh for the density of states): 73 s on 16 vCPUs (Intel Xeon)."]}}